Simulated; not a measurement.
{"formula": "AgAl3As2Se2", "space_group": "P-4m2", "property": "point defect", "of": {"defect": "C on As's site"}, "method": {"name": "HSE06 supercell at one k-point, with the atoms held where r²SCAN left them after a search in PBEsol, and corrected for its size", "program": "VASP 6.6.1, with our DFT code for the band gap and the permittivities, and pydefect 0.10.1 for the correction", "known_error": "Only two deep acceptors' levels were checked, which were 0.06 and 0.13 eV deeper than measured."}, "notes": ["Charges from +1 to −1 were calculated, in a supercell of 64 atoms whose images lie 11.3 Å apart. There, at one mean-value k-point, away from Γ, VASP relaxed seven defect structures with PBEsol, and then, with r²SCAN, the best at each charge that the defect held. A relaxation stops, often at its first step in the second functional, once it is predicted to gain under 4 meV more in the first or 8 meV in the second, and that gain is counted. One that runs out of steps may have up to 50 meV left. The size correction (after Kumagai and Oba) uses a static permittivity of 8.9 to 9.4 by axis.", "Only the nearest neighbours are listed, so longer bonds may be left out.", "A shallow level's depth isn't the hybrid's own, since the model takes its mass and permittivity from the study in r²SCAN.", "The remaining notes are on the crystal's structure and ground state.", "r²SCAN puts Cu's and Ag's filled d levels too high, so such a compound's gap is typically 0.6 to 1.1 eV too narrow, and can close."], "caution": "Some of these results are doubtful; see the notes after them.", "structure": {"cell": {"a": 3.989, "c": 11.963}, "sites": [["Ag", "1a", 0, 0, 0], ["Al", "1d", 0, 0, 0.5], ["Al", "2f", 0.5, 0.5, 0.2622], ["As", "2g", 0, 0.5, 0.3806], ["Se", "2g", 0, 0.5, 0.8536]], "relaxed_in": "r²SCAN", "starting_structure": "a calculated one, made by putting other elements into a structure from the Materials Project or the Crystallography Open Database and relaxing it with the learned potential PET-OMat"}, "values": {"host_band_gap_eV": 2.06, "stable_charges": [0, -1], "transition_levels": [{"charges": "0/-1", "above_valence_band_eV": 0.14, "below_conduction_band_eV": 1.92, "kind": "shallow acceptor"}]}, "ground_state": {"method": "r²SCAN", "program": "our DFT code", "energy_above_hull_meV_per_atom": 18, "magnetic_order": "none"}, "notes_on_the_results": {"notes": ["VASP then ran HSE06 on two of the defect's structures and on the perfect cell, with the atoms held. Those are the states that were stable in r²SCAN or might become so, and the hybrid hasn't tested any other charge. The valence-band top is the perfect cell's highest level, moved by r²SCAN's step from its k-point to the true top, and the gap of 2.1 eV is HSE06's by our DFT code.", "As the Fermi level rises through the gap, the defect's charge goes from 0 to −1. (0/−1) is shallow: no deeper state of its hole was found, and a hydrogen-like model with a calculated band mass of 0.86 free-electron masses binds it by roughly 0.14 eV. No positive state was found to be stable in the gap.", "Counting from the valence-band top, the study from r²SCAN's energies, in the same gap, has (0/−1) shallow, about 0.14 eV from the valence-band top by a hydrogen-like model.", "At a charge of −1, it has 4 Al at 2.00 Å, where As had 4 Al at 2.45 Å.", "In HSE06 some of the charge is in a band at a charge of 0, so that state is left out.", "These further numbers aren't settled. A state at a charge of 0 isn't counted, since some of the charge is in a band. If it is counted, then by HSE06's own states, at 0 and −1, (0/−1) lies 0.15 eV above the valence-band top. The energy of so spread a hole depends on the cell. At its one k-point, the perfect crystal's highest filled level lies 0.07 eV below the valence-band top, and the hole gains up to 0.09 eV by exchange with itself."]}, "run_times": {"this_property": ["Our DFT code, r²SCAN single point (8 atoms, 50 k-points): 8 s on 4 vCPUs (AMD EPYC).", "Our DFT code, HSE06 single point with band energies (8 atoms, 50 k-points, bands at 2 k-points): 29 s on 16 vCPUs (AMD EPYC).", "Our DFT code, r²SCAN single point with band energies (8 atoms, 150 k-points, bands at 4 k-points): 11 s on 4 vCPUs (AMD EPYC).", "Our DFT code, r²SCAN DFPT Γ-point phonons, permittivity and Born charges with their ground state (8 atoms, 100 k-points, further k-points of its own for the field's response): 30 s on 16 vCPUs (AMD EPYC).", "pydefect, finite-size charge corrections, 7 runs: 2 to 3 s each on 4 vCPUs, summing to 17 s.", "Its runs, timed or not, include those on the perfect crystal, and the semilocal search for the defect's structures."]}}